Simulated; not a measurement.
{"formula": "K2Tl3AgBr6", "space_group": "C2/m", "property": "effective masses", "method": {"name": "r²SCAN+rVV10 without spin–orbit coupling or phonons, as the bare bands' conductivity masses, averaged over each edge's carriers at 300 K", "program": "The DFT code and BoltzTraP2 26.3.1", "known_error": "In our tests against HSE06 with spin–orbit coupling, r²SCAN's mean masses were 8% off for the electrons of 12 semiconductors and 13% off for the holes of nine, which were mostly too light."}, "notes": ["A carrier's mass is the harmonic mean over directions.", "The distance to the next band is the least at one k-point, among the states within 0.1 eV of the edge.", "Spin–orbit coupling on its heavy atoms can change the masses markedly.", "Coordinates of k are in the reciprocal axes of the conventional cell.", "The remaining notes are on the crystal's structure and ground state.", "r²SCAN+rVV10 puts Cu's and Ag's filled d levels too high, so such a compound's gap is typically 1 to 2 eV too narrow, and can close.", "With spin–orbit coupling a gap in r²SCAN+rVV10 is usually too narrow, so it needn't be nearer the real one than the gap without."], "structure": {"cell": {"a": 7.822, "b": 13.319, "c": 8.021, "beta": 108.73}, "sites": [["K", "4g", 0, 0.1623, 0], ["Tl", "2c", 0, 0, 0.5], ["Tl", "4h", 0, 0.3232, 0.5], ["Ag", "2b", 0, 0.5, 0], ["Br", "4i", 0.2714, 0, 0.2501], ["Br", "8j", 0.2227, 0.3484, 0.2206]], "relaxed_in": "r²SCAN+rVV10", "starting_structure": "a calculated one from the Alexandria database"}, "values": {"electron_mass_mₑ": 0.38, "electron_masses_by_direction_mₑ": {"at 4° from a": 0.34, "along b": 0.35, "at 4° from the normal to the ab plane": 0.48}, "electron_density_of_states_mass_mₑ": 0.37, "effective_density_of_conduction_states_at_300_K_per_cm3": 5.8e+18, "conduction_bottom_at": "zone-boundary point k = (0, 0, 0.5)", "distance_to_the_next_conduction_band_eV": 0.71, "hole_mass_mₑ": 2.2, "hole_masses_by_direction_mₑ": {"along [101]": 0.83, "along b": 7.2, "at 2° from [10−1]": 28}, "hole_density_of_states_mass_mₑ": 5.5, "effective_density_of_valence_states_at_300_K_per_cm3": 3.2e+20, "valence_top_at": "near k = (0.01, 0.57, 0.49)", "distance_to_the_next_valence_band_eV": 0.11}, "ground_state": {"method": "r²SCAN+rVV10", "program": "dft", "energy_above_hull_meV_per_atom": 40, "magnetic_order": "none"}, "run_times": {"this_property": ["r²SCAN+rVV10 single point with band energies, 6 runs (12 atoms, 3×3×3 k-mesh): from 10 s (bands at 52 k-points) to 79 s (bands at 320 k-points) on 16 vCPUs (Intel Xeon), summing to 2.8 min.", "r²SCAN+rVV10 single point with band energies (12 atoms, 3×3×3 k-mesh, bands at 1 k-point): 9 s on 4 vCPUs (Intel Xeon).", "BoltzTraP2, band interpolation and Boltzmann transport (12 atoms, 3 bands, 577 irreducible k-points): 30 s on 4 vCPUs (AMD EPYC).", "Together these used 47 vCPU-minutes."]}}